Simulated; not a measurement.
{"formula": "NiPdTe6", "space_group": "R-3", "property": "orbital make-up of the electronic states", "method": {"name": "r²SCAN+rVV10, with Löwdin's projections of the states", "program": "our DFT code", "known_error": "In our tests on 61 crystals, our DFT code and VASP agreed within 0.05 eV on a centre and 1 point on a share nine times in ten, but another choice of orbitals often changes a share by 10 to 60% of itself, and typically moves a centre by 0.1 eV, or by 0.3 for an early metal's d and 0.7 for a metal's p."}, "notes": ["Our DFT code projects the states on free atoms' orbitals, made orthogonal by Löwdin's method, and our own script averages over energy, so counts and shares are approximate.", "A shell's centre is the mean energy of the middle 80% of its filled states, over all its element's atoms, and its marks are the means around their 10% and 90% points. Its count includes its share of the bonds, so a formally empty shell has one too.", "Energies are from the Fermi level, and states are counted down to −12 eV, or −17 for Te 5s and Te 5p. A shell may have gaps between its marks, so its centre is a mean and needn't be a level. Weight in a distant band can pull a mark far out, and the centre too.", "Densities of states are of both spins, and are converged to about 5%, except beside narrow peaks and in dips. Those at the Fermi level are averaged over about 0.1 eV, so beside a steep edge they take in its tail.", "The rest of the states lies in shells that aren't named, such as most elements' outer s, or in no orbital, as between the atoms. Most metals' empty p shells aren't projected on, so their neighbours' counts and shares take in part of that weight.", "These states are calculated without spin–orbit coupling, which would split Te 5p."], "values": {"filled_shells": {"Ni 3d": {"electrons_per_atom": 8.8, "centre_eV": -2.65, "lower_mark_eV": -4.1, "upper_mark_eV": -1.4}, "Pd 4d": {"electrons_per_atom": 9.1, "centre_eV": -3.93, "lower_mark_eV": -5.6, "upper_mark_eV": -2.4}, "Te 5s": {"electrons_per_atom": 1.9, "centre_eV": -11.68, "lower_mark_eV": -13.2, "upper_mark_eV": -6.9}, "Te 5p": {"electrons_per_atom": 4.1, "centre_eV": -3.5, "lower_mark_eV": -6.4, "upper_mark_eV": -0.9}}, "states_at_the_fermi_level_per_eV_per_atom": 0.4, "mean_states_per_eV_per_atom_in_ranges_from_the_fermi_level": {"−1.5 to 0 eV": 0.5, "−0.3 to 0 eV": 0.41, "0 to 0.3 eV": 0.51, "0 to 1.5 eV": 0.71}, "shares_at_the_fermi_level_percent": {"Te 5p": 75, "Ni 3d": 11, "Pd 4d": 6, "Te 5s": 4, "the rest": 3}, "states_at_the_fermi_level_per_eV_per_atom_of_its_element": {"Ni 3d": 0.36, "Pd 4d": 0.21, "Te 5s": 0.02, "Te 5p": 0.4}}, "structure": {"cell": {"a": 6.584, "c": 15.762}, "sites": [["Ni", "3a", 0, 0, 0], ["Pd", "3b", 0, 0, 0.5], ["Te", "18f", 0.0143, 0.3118, 0.7493]], "relaxed_in": "r²SCAN+rVV10", "starting_structure": "a calculated one from the Alexandria database"}, "ground_state": {"method": "r²SCAN+rVV10", "program": "our DFT code", "energy_above_hull_meV_per_atom": 98, "magnetic_order": "none"}, "notes_on_the_results": {"notes": ["Within 1.5 eV of the Fermi level the density of states, per eV and atom and averaged over about 0.1 eV, is highest (0.92) at +0.75 eV. Within 1.5 eV of the Fermi level it is lowest (0.37) at −0.10 eV."]}, "run_times": {"this_property": ["Our DFT code, r²SCAN+rVV10 single point with density of states (8 atoms, 7×7×7 k-mesh, 12×12×12 k-mesh for the density of states): 24 s on 16 vCPUs (AMD EPYC)."]}}